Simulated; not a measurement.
{"formula": "Sr3LaRhO6", "space_group": "R-3c", "property": "band gap under pressure", "method": {"name": "r²SCAN, from cells of slightly less and more volume with the shape and atoms relaxed, at 0 K", "program": "dft", "known_error": "In our tests of r²SCAN on nine mostly stiff crystals without moments, the gap's dE/d ln V was on average 1.0 eV from the measured one and its dE/dP 7 meV per GPa, though a soft crystal's error per GPa can be many times that."}, "notes": ["The remaining notes are on the crystal's structure and ground state.", "In our tests on compounds of Rh, Ir, Pd, Pt or Au with oxygen or a halogen, the gap in r²SCAN was typically 30 to 50% narrower than HSE06's, which may itself be too wide."], "values": {"gap_slope_with_pressure_meV_per_GPa": 11.7, "gap_slope_with_log_volume_eV": -1.29, "least_direct_gap_slope_with_log_volume_eV": -1.44, "hydrostatic_bulk_modulus_GPa": 109}, "structure": {"cell": {"a": 9.831, "c": 11.695}, "sites": [["Sr", "18e", 0.3714, 0, 0.25], ["La", "6a", 0, 0, 0.25], ["Rh", "6b", 0, 0, 0], ["O", "36f", 0.0263, 0.1853, 0.395]], "relaxed_in": "r²SCAN", "starting_structure": "a guess, made by putting other elements into another crystal's structure, and relaxing or resizing it with learned potentials"}, "ground_state": {"method": "r²SCAN", "program": "dft", "energy_above_hull_meV_per_atom": 0, "band_gap_eV": 2.3, "magnetic_order": "none"}, "notes_on_the_results": {"notes": ["With 2% less and more volume (steps of 0.02 in ln V), and the shape and atoms relaxed, the pressure changes by +2.29 and −2.09 GPa, which is a bulk modulus of 109 GPa. Each 1% of volume changes a by 0.40% and c by 0.21%.", "The r²SCAN gap changes by +26 meV when squeezed and by −26 meV when stretched, so dE/d ln V is −1.29 eV and dE/dP is 11.7 meV per GPa.", "The least direct gap changes by +29 meV when squeezed and by −29 meV when stretched, so its dE/d ln V is −1.44 eV and its dE/dP is 13.2 meV per GPa."]}, "run_times": {"this_property": ["r²SCAN relaxation in a fixed cell, 5 runs (22 atoms, 128 k-points): from 12 s (1 step) to 22 s (3 steps) on 16 vCPUs (AMD EPYC), summing to 80 s.", "r²SCAN single point with band energies, 3 runs (22 atoms, 32 k-points, bands at 26 k-points): 15 to 21 s each on 4 vCPUs (AMD EPYC), summing to 51 s.", "Together these used 25 vCPU-minutes."]}}